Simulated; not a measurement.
{"formula": "HgOsCl6", "space_group": "C2/c", "property": "band gap", "method": {"name": "HSE06, without phonons or spin–orbit coupling", "program": "dft", "known_error": "In our one test on a magnet of a 4d or 5d metal HSE06's gap was about 2 eV wider than the measured one, and in 44 magnetic insulators of 3d metals it missed by 0.7 eV on average."}, "notes": ["Whether the gap is direct is judged in the zone of the magnetic cell, which is twice as large as the crystal's primitive cell and folds its bands.", "Spin–orbit coupling, which is left out, may change this gap.", "The remaining notes are on the crystal's structure and ground state.", "The magnetic orders were compared without spin–orbit coupling, which is strong on Os, and can change which is lowest.", "r²SCAN+rVV10 can choose the wrong magnetic order, or give one to a crystal that really has none."], "caution": "The crystal's structure or ground state is in some doubt; see the notes after the results.", "structure": {"cell": {"a": 10.838, "b": 6.03, "c": 13.5, "beta": 109.2}, "sites": [["Hg", "4e", 0, 0.5903, 0.25], ["Os", "4c", 0.25, 0.25, 0], ["Cl", "8f", 0.1485, 0.4097, 0.1058], ["Cl", "8f", 0.0514, 0.0952, 0.8961], ["Cl", "8f", 0.2015, 0.56, 0.8892]], "relaxed_in": "r²SCAN+rVV10", "starting_structure": "a calculated one from the Alexandria database"}, "values": {"band_gap_eV": 1.86, "gap_type": "direct", "least_direct_gap_eV": 1.86, "band_gap_with_spin_orbit_eV": null}, "ground_state": {"method": "r²SCAN+rVV10", "program": "dft", "energy_above_hull_meV_per_atom": 21, "band_gap_eV": 0.81, "band_gap_with_spin_orbit_eV": 0.66, "magnetic_order": "antiferromagnetic"}, "notes_on_the_results": {"notes": ["HSE06 with spin–orbit coupling isn't set up here for magnets. The change that the coupling makes in r²SCAN+rVV10 would leave a gap of 1.71 eV, but what it does to this partly filled shell there needn't hold in HSE06.", "The remaining notes are on the crystal's structure and ground state.", "The crystal's relaxation moved far from the starting structure.", "The ground state's band edges weren't searched for again with spin–orbit coupling, so its gap with that may be too wide.", "By the formula's charges, its Os has four 5d electrons, and in an octahedron spin–orbit coupling usually leaves such an ion with no moment (J = 0). So the real crystal may well have no moments on Os, and no order of them. In our tests K₂OsBr₆ and Ba₂YIrO₆ kept their moments even with the coupling, though both are really non-magnetic (Warzanowski et al., doi:10.1103/PhysRevB.108.125120, 2023; and Hammerath et al., arXiv:1707.06027, 2017)."]}, "run_times": {"this_property": ["HSE06 single point with band energies (32 atoms, 12 k-points, bands at 9 k-points, spin-polarised): 69 s on 32 vCPUs (AMD EPYC)."]}}